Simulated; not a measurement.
{"formula": "BaSr2Te3", "space_group": "Immm", "property": "Bader charges", "method": {"name": "r²SCAN+rVV10, with Bader's analysis of the density", "program": "our DFT code", "known_error": "In our tests on over 100 crystals, our DFT code's and VASP's mean charges of an element differed by 0.01 e in the median, and by about 0.3 e at most, in perchlorates, where our DFT code's match a calculation with all the electrons."}, "notes": ["A Bader charge is not an oxidation state: in a salt it's usually smaller, and in an alloy it also counts how the atoms share the space.", "Our own script averages the atoms' charges, and gives any maximum of the density on a bond between two like atoms of a non-metal or metalloid to those atoms.", "The values leave out spin–orbit coupling.", "The remaining notes are on the crystal's structure and ground state.", "The gap in r²SCAN+rVV10 is typically 20 to 30% too narrow, by our tests.", "With spin–orbit coupling a gap in r²SCAN+rVV10 is usually too narrow, so it needn't be nearer the real one than the gap without."], "caution": "The crystal's structure or ground state is in some doubt; see the notes after the results.", "structure": {"cell": {"a": 4.791, "b": 6.804, "c": 14.397}, "sites": [["Ba", "2a", 0, 0, 0], ["Sr", "4i", 0, 0, 0.3342], ["Te", "2d", 0.5, 0, 0.5], ["Te", "4j", 0.5, 0, 0.1739]], "relaxed_in": "r²SCAN+rVV10", "starting_structure": "a calculated one from the Alexandria database"}, "values": {"mean_charges_e": {"Ba": 1.4, "Sr": 1.49, "Te": -1.46}, "mean_basin_volumes_Å3": {"Ba": 28.6, "Sr": 21.2, "Te": 54.6}}, "ground_state": {"method": "r²SCAN+rVV10", "program": "our DFT code", "energy_above_hull_meV_per_atom": 12, "magnetic_order": "none"}, "notes_on_the_results": {"notes": ["The remaining notes are on the crystal's structure and ground state.", "Another structure of this formula, one from OQMD in space group P-3m1, lies 6 meV per atom below the crystal."]}, "run_times": {"this_property": ["Our DFT code, r²SCAN+rVV10 single point with Bader charges (6 atoms, 160 k-points): 18 s on 4 vCPUs (AMD EPYC)."]}}